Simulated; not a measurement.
{"formula": "Mg3Au3Zn2", "space_group": "Immm", "property": "relaxed structure and formation energy", "method": {"name": "r²SCAN", "program": "our DFT code", "known_error": "On alloys and other crystals with few anions or none in our tests, it missed measured formation enthalpies by 0.05 eV per atom and volumes by 1.5% on average. Its competing phases and elements may have used any of our builds. Put on one zero, their energies agreed within 0.13 meV per atom in nine of ten, but about one magnetic run in fifty ended in another state."}, "notes": ["A learned potential took the relaxation's first steps, and DFT finished it. No distortion of lower symmetry was looked for, except any that an order of spins or orbitals brings, so the crystal may be unstable against one.", "The values with spin–orbit coupling rest on a further run, with no atom moved. All the others leave it out. In our tests on six compounds, our DFT code and VASP differed by 0.01 eV per atom on average in the coupling's effect on the formation energy.", "The hull is built from a list of measured and predicted phases of these elements, in the same method. Most of those were relaxed by a learned potential and then loosely by DFT, which in a few left the potential's cell as it was.", "In our tests the cohesive energies of 22 transition metals missed by 0.4 eV per atom on average, and a compound carries its elements' errors in proportion.", "The states at the Fermi level are averaged over about 0.1 eV.", "A label such as Mg1 counts that element's sites, in the structure's order.", "The formation energy is relative to hcp Mg, fcc Au and hcp Zn.", "Our list of phases has no other structure of this formula, so none was compared."], "values": {"formation_energy_eV_per_atom": -0.422, "energy_above_hull_meV_per_atom": 47, "cohesive_energy_eV_per_atom": 2.71, "band_gap_eV": 0.0, "states_at_fermi_level_per_eV_per_atom": 0.28, "unenhanced_sommerfeld_coefficient_mJ_per_K2_per_mol_of_atoms": 0.66, "density_g_per_cm3": 9.79, "volume_Å3_per_atom": 16.85, "magnetic_order": "none", "formation_energy_with_spin_orbit_eV_per_atom": -0.432, "band_gap_with_spin_orbit_eV": 0.0, "states_at_fermi_level_with_spin_orbit_per_eV_per_atom": 0.28, "dimensions_of_bonding": 3, "is_polar": false, "nearest_neighbours_Å": {"Au–Zn": 2.65, "Mg–Au": 2.8}, "neighbours": {"Mg1": "8 Au (4 at 2.80 and 4 at 2.99 Å) and 4 Mg at 3.07 Å [distorted cuboctahedron]", "Mg2": "6 Au (2 at 2.80 and 4 at 2.81 Å), 4 Zn (2 at 2.85 and 2 at 3.09 Å) and 2 Mg at 3.07 Å", "Au1": "8 Mg at 2.80 Å and 4 Au at 3.24 Å", "Au2": "4 Zn (2 at 2.65 and 2 at 2.94 Å), 6 Mg (4 at 2.81 and 2 at 2.99 Å) and 2 Au at 3.24 Å", "Zn": "4 Au (2 at 2.65 and 2 at 2.94 Å), 4 Zn at 2.80 Å and 4 Mg (2 at 2.85 and 2 at 3.09 Å)"}, "lowest_mixture_of_other_formulas": [{"formula": "MgAuZn", "space_group": "Cmcm", "share_of_atoms": 0.75, "formation_energy_eV_per_atom": -0.421, "structure_is_from": "Alexandria"}, {"formula": "MgAu", "space_group": "Pm-3m", "share_of_atoms": 0.25, "formation_energy_eV_per_atom": -0.61, "structure_is_from": "the Materials Project"}], "energy_above_that_mixture_meV_per_atom": 47}, "structure": {"cell": {"a": 3.548, "b": 4.33, "c": 17.553}, "sites": [["Mg", "2a", 0, 0, 0], ["Mg", "4j", 0.5, 0, 0.3763], ["Au", "2c", 0.5, 0.5, 0], ["Au", "4j", 0.5, 0, 0.1373], ["Zn", "4i", 0, 0, 0.2493]], "relaxed_in": "r²SCAN", "before_relaxation": {"source": "a calculated one from the Alexandria database", "space_group": "Immm", "cell": {"a": 3.536, "b": 4.391, "c": 17.996}, "sites": [["Mg", "2a", 0, 0, 0], ["Mg", "4j", 0.5, 0, 0.3767], ["Au", "2c", 0.5, 0.5, 0], ["Au", "4j", 0.5, 0, 0.1357], ["Zn", "4i", 0, 0, 0.249]]}}, "notes_on_the_results": {"notes": ["No lower state came from starting with parallel spins."]}, "run_times": {"relaxation_and_ground_state": ["The learned potential PET-MAD, first guess at the structure, which DFT may not use (8 atoms): 14 s on 4 vCPUs (AMD EPYC).", "Our DFT code, r²SCAN single point, 5 runs (8 atoms): from 11 s (240 k-points, light settings) to 22 s (640 k-points) on 4 vCPUs (Intel Xeon), summing to 84 s.", "Our DFT code, r²SCAN relaxation, 2 runs (8 atoms): 11 s (336 k-points, 8 steps) and 21 s (640 k-points, 11 steps) on 16 vCPUs (AMD EPYC).", "Our DFT code, r²SCAN single point with band energies (8 atoms, 400 k-points, bands at 286 k-points): 10 s on 16 vCPUs (AMD EPYC).", "Our DFT code, r²SCAN single point with density of states (8 atoms, 200 k-points, 1,600-point k-mesh for the density of states): 9 s on 16 vCPUs (AMD EPYC).", "Our DFT code, r²SCAN+SOC single point with density of states (8 atoms, 200 k-points, 1,600-point k-mesh for the density of states): 25 s on 16 vCPUs (AMD EPYC).", "Together these used 27 vCPU-minutes."]}}